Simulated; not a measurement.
{"formula": "La2Ir4GaSi3", "space_group": "P-4m2", "property": "electric field gradients and quadrupole couplings", "method": {"name": "r²SCAN", "program": "dft", "known_error": "These runs use's own PAW data, which differ from the ground state's."}, "notes": ["The gradients are for atoms at rest. Vzz is the tensor's principal value of largest size. A coupling is the size of eQVzz/h, for the isotope's tabulated quadrupole moment Q (Stone, IAEA, INDC(NDS)-0833, 2021). A site's number counts its element's sites in the structure's order.", "Spin–orbit coupling is left out, which can move the gradients at and beside Ir. In our tests it moved some heavy elements' by next to nothing, and Bi's in Bi₂Se₃ by over half."], "caution": "Some of these results are doubtful; see the notes after them.", "structure": {"cell": {"a": 4.204, "c": 10.094}, "sites": [["La", "2g", 0, 0.5, 0.2541], ["Ir", "1a", 0, 0, 0], ["Ir", "1b", 0.5, 0.5, 0], ["Ir", "2g", 0, 0.5, 0.6346], ["Ga", "1c", 0.5, 0.5, 0.5], ["Si", "1d", 0, 0, 0.5], ["Si", "2g", 0, 0.5, 0.8751]], "relaxed_in": "r²SCAN", "starting_structure": "a calculated one from the Alexandria database"}, "values": {"sites": {"La": {"Vzz_1e21_V_per_m2": 6.3, "asymmetry": 0.33, "isotope": "139La", "quadrupole_coupling_size_MHz": 31.4, "highest_NQR_line_MHz": 6.65}, "Ir1": {"Vzz_1e21_V_per_m2": 8.38, "asymmetry": 0.0, "Vzz_axis": "along c", "isotope": "191Ir", "quadrupole_coupling_size_MHz": 165, "highest_NQR_line_MHz": 82.7}, "Ir2": {"Vzz_1e21_V_per_m2": 8.63, "asymmetry": 0.0, "Vzz_axis": "along c", "isotope": "191Ir", "quadrupole_coupling_size_MHz": 170, "highest_NQR_line_MHz": 85.1}, "Ir3": {"Vzz_1e21_V_per_m2": 17.6, "asymmetry": 0.1, "Vzz_axis": "at right angles to c", "isotope": "191Ir", "quadrupole_coupling_size_MHz": 348, "highest_NQR_line_MHz": 174}, "Ga": {"Vzz_1e21_V_per_m2": -2.44, "asymmetry": 0.0, "isotope": "69Ga", "quadrupole_coupling_size_MHz": 10.1, "highest_NQR_line_MHz": 5.04}, "Si1": {"Vzz_1e21_V_per_m2": -1.82, "asymmetry": 0.0}, "Si2": {"Vzz_1e21_V_per_m2": -1.96, "asymmetry": 0.11}}}, "ground_state": {"method": "r²SCAN", "program": "dft", "energy_above_hull_meV_per_atom": 21, "magnetic_order": "none"}, "notes_on_the_results": {"notes": ["By Löwdin's projections in the DFT code, Ir1's d orbitals hold 8.08 electrons, and dxy + dx²−y² − (dxz + dyz)/2 − dz² is −0.23, with z along the axis of Vzz; Ir2's d orbitals hold 8.07 electrons, and dxy + dx²−y² − (dxz + dyz)/2 − dz² is −0.21, with z along the axis of Vzz; Ir3's d orbitals hold 8.12 electrons, and dxy + dx²−y² − (dxz + dyz)/2 − dz² is −0.03, with z along the axis of Vzz. These counts move charge from anions to cations, so they compare only between sites with like neighbours, and to about 0.03 electron. A positive imbalance makes Vzz more positive, but uneven p orbitals, which aren't counted, often outweigh it.", "The gradient at Ir1, Ir2 and Ir3 is less sure than the known error says.", "At La, Ga, Si1 and Si2, a coarser mesh of k-points may change the gradient by up to a quarter, or by 0.04 × 10²¹ V/m² where it is small."]}, "run_times": {"this_property": ["r²SCAN single point with electric field gradients (10 atoms, 2,250 k-points): 3.7 min on 4 vCPUs (Intel Xeon).", "r²SCAN single point with electric field gradients on a coarser k-mesh as a check (10 atoms, 1,024 k-points): 66 s on 4 vCPUs (Intel Xeon).", "r²SCAN single point (10 atoms, 486 k-points): 36 s on 4 vCPUs (AMD EPYC).", "Together these used 22 vCPU-minutes."]}}